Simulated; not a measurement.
{"formula": "Ag2SnSe2S", "space_group": "Cmc2_1", "property": "point defect", "of": {"defect": "Sb on Sn's site"}, "method": {"name": "DD-RSH-CAM supercell at one k-point, with the atoms held where r²SCAN+rVV10 left them after a search in PBEsol, and corrected for its size", "program": "VASP 6.6.1, with our DFT code for the band gap and the permittivities, and pydefect 0.10.1 for the correction", "known_error": "Seventeen donors' levels were 0.19 eV from measured ones on average, but the six deeper than 0.1 eV were 0.4 off and the worst 1.7."}, "notes": ["Those differ slightly, which adds to the error of any difference between the runs, and can by itself fail a check.", "Charges from +1 to −1 were calculated, in a supercell of 48 atoms whose images lie 10.0 Å apart. There, at one mean-value k-point, away from Γ, VASP relaxed twelve defect structures with PBEsol, and then, with r²SCAN+rVV10, the best at each charge that the defect held. A relaxation stops, often at its first step in the second functional, once it is predicted to gain under 4 meV more in the first or 8 meV in the second, and that gain is counted. One that runs out of steps may have up to 50 meV left. The size correction (after Kumagai and Oba) uses a static permittivity of 10.4 to 13.2 by axis, from our DFT code's perturbation theory with r²SCAN. That functional gives this crystal a direct gap of only 0.35 eV, so the permittivity is a rough one, from a coarse k-mesh that avoids the points of high symmetry.", "VASP then ran DD-RSH-CAM on three of the defect's structures and on the perfect cell, with the atoms held. Those are the states that were stable in r²SCAN or might become so, and the hybrid hasn't tested any other charge. The valence-band top is the perfect cell's highest level, moved by r²SCAN's step from its k-point to the true top, and the gap of 1.1 eV is DD-RSH-CAM's by our DFT code. These values leave out spin–orbit coupling, which hardly changes the ground state's gap. DD-RSH-CAM's share of exact exchange falls from 100% at short range to 11% at long range, which is the inverse of the crystal's electronic permittivity, and is half way between at 0.4 Å.", "Only the nearest neighbours are listed, so longer bonds may be left out.", "The remaining notes are on the crystal's structure and ground state.", "r²SCAN+rVV10 puts Cu's and Ag's filled d levels too high, so such a compound's gap is typically 0.6 to 1.1 eV too narrow, and can close."], "caution": "Some of these results are doubtful; see the notes after them.", "structure": {"cell": {"a": 12.493, "b": 7.324, "c": 6.826}, "sites": [["Ag", "8b", 0.1465, 0.1598, 0], ["Sn", "4a", 0, 0.3315, 0.4779], ["Se", "8b", 0.1699, 0.178, 0.3801], ["S", "4a", 0, 0.3517, 0.8466]], "relaxed_in": "r²SCAN+rVV10", "starting_structure": "a calculated one from the Alexandria database"}, "values": {"host_band_gap_eV": 1.06, "stable_charges": [1, -1], "further_charges_may_be_stable": true, "transition_levels": [{"charges": "+1/-1", "above_valence_band_eV": 0.54, "below_conduction_band_eV": 0.53}]}, "ground_state": {"method": "r²SCAN+rVV10", "program": "our DFT code", "energy_above_hull_meV_per_atom": 39, "magnetic_order": "none"}, "notes_on_the_results": {"notes": ["As the Fermi level rises through the gap, the defect's charge goes from +1 to −1. (+1/−1) lies 0.54 eV above the valence-band top and 0.53 eV below the conduction-band bottom. It takes more than one electron at once, but there the charge 0 lies 0.09 eV higher, so near that a negative U isn't shown.", "Counting from the valence-band top, the study from r²SCAN+rVV10's energies, in HSE06's gap of 0.8 eV, has (+1/−1) at 0.31 eV. That puts (+1/−1) 0.51 eV below HSE06's conduction-band bottom.", "At a charge of +1, it has 2 S at 2.47 to 2.55 Å and 2 Se at 2.48 Å, where Sn had 2 Se at 2.49 Å and 2 S at 2.49 to 2.52 Å. At a charge of −1, it has 1 S at 2.53 Å and 2 Se at 2.57 Å, where Sn had 2 Se at 2.49 Å and 2 S at 2.49 to 2.52 Å (of which 1 S is now 3.43 Å away), and lies 0.3 Å off the site, and one S atom has moved 1.2 Å away from the defect's site.", "At a charge of −1, DD-RSH-CAM leaves a force of 1.1 eV/Å, net of any in the perfect cell, on an atom, so that state might gain up to some tenths of an eV by relaxing."]}, "run_times": {"this_property": ["Our DFT code, r²SCAN DFPT permittivity and Born charges with their ground state (12 atoms, 120 k-points, further k-points of its own for the field's response): 4.3 min on 16 vCPUs (Intel Xeon).", "Our DFT code, RPA@r²SCAN dielectric matrix at one q-point with its ground state (12 atoms, 4 k-points, 1,303 empty bands, 150 eV screening cutoff): 51 s on 16 vCPUs (AMD EPYC).", "Our DFT code, DD-RSH-CAM single point (12 atoms, 60 k-points): 4.7 min on 16 vCPUs (AMD EPYC).", "Our DFT code, DD-RSH-CAM's screened stand-in single point with band energies (12 atoms, 60 k-points, bands at 1 k-point): 6.0 min on 16 vCPUs (AMD EPYC).", "Our DFT code, r²SCAN single point, 2 runs (12 atoms): 26 s (36 k-points) and 39 s (120 k-points) on 4 vCPUs (Intel Xeon).", "Our DFT code, r²SCAN single point with band energies (12 atoms, 72 k-points, bands at 84 k-points): 13 s on 16 vCPUs (AMD EPYC).", "Our DFT code, r²SCAN single point with band energies, 2 runs (12 atoms): 22 s (64 k-points, bands at 4 k-points) and 36 s (72 k-points, bands at 8 k-points) on 4 vCPUs.", "Our DFT code, HSE06 single point with band energies, 2 runs (12 atoms, 60 k-points): 3.0 min (bands at 1 k-point) and 5.2 min (bands at 5 k-points) on 16 vCPUs (AMD EPYC).", "Our DFT code, HSE06 single point (12 atoms, 60 k-points): 1.9 min on 16 vCPUs (AMD EPYC).", "Our DFT code, r²SCAN DFPT permittivity and Born charges with their ground state (12 atoms, 36 k-points): 4.1 min on 16 vCPUs (AMD EPYC).", "Our DFT code, r²SCAN DFPT Γ-point phonons with their ground state (12 atoms, 36 k-points): 16 min on 16 vCPUs (AMD EPYC).", "pydefect, finite-size charge corrections, 13 runs: 2 to 3 s each on 4 vCPUs, summing to 29 s.", "Its runs, timed or not, include those on the perfect crystal, and the semilocal search for the defect's structures."]}}